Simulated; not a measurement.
{"material": "amorphous SiO₂/largely crystalline HfO₂ with an oxide layer of 50% Ba and 50% La", "family": "dipole layers between amorphous silica and largely crystalline hafnia", "design": {"dopant": "Ba", "codopant": "La", "share": 50}, "added_cations_1e14_per_cm2": {"Ba": 3.63, "La": 3.63}, "method": "Learned potentials made this structure. NEP89 quenched the two films, and PET-MAD relaxed them, and then, with every mass set to 25 u, melted the middle of the stack at 5000 K, held it at 3200 K for 4.5 ps, cooled it to 1400 K in 9 ps and then to 100 K, and relaxed it. r²SCAN at 500 eV (PAW, Γ point, dipole correction) then relaxed it for up to 12 steps, towards 0.12 eV/Å. Atoms tagged 0 stayed where the potentials put them, and those tagged 2 moved as one body. The undoped stacks' and crystalline oxides' values were calculated beforehand in the DFT code, with the same PAW files. A threshold shift is the vacuum step of a blank, which is the same stack with a layer of HfO₂, less this stack's.", "check_against_measurements": "This method missed its check: for six elements, differences between mean shifts were 0.32 V off, where 0.25 was allowed and predicting no change gives 0.44. That supports a large change's direction, and not its size. The other quantities are unchecked. No measured shift was compared for Ba.", "limits": "There is no silicon channel, gate metal or fixed charge, and the layer was put at the interface by hand. The potentials have no explicit long-range electrostatics. PET-MAD's energies favour large dipoles more than r²SCAN's do, so it probably exaggerates differences between layers. The slab's free faces can set its gap. The melt's height is fixed by an assumed volume for each oxide, which the added thickness mostly repeats.", "note": "This is one small glass. Its step scatters from glass to glass by 0.6 to 1.2 V, depending on the layer, so only the mean of many is a prediction. A state's shares are as the DFT code divides it among the atoms, and another division would give other shares.", "zero_of_the_shifts": "The blank only adds HfO₂ to HfO₂, which should shift nothing, yet its vacuum step lies 0.26 ± 0.05 V from that of the stack with no layer, for an unknown cause. So the zero of these shifts is unsure by about that much, and those from the blank were mostly more negative than the measured ones.", "threshold_shift_of_all_cells_V": {"mean": -1.017, "standard_error": 0.071, "cells": 128, "mean_from_the_stack_with_no_layer": -0.752}, "r2SCAN": {"vacuum_step_hafnia_less_silica_eV": -0.335, "slab_gap_eV": 4.276, "highest_filled_state_shares": {"O": 0.95, "Si": 0.0, "Hf": 0.04, "La": 0.0, "Ba": 0.0}, "lowest_empty_state_shares": {"O": 0.66, "Si": 0.17, "Hf": 0.08, "La": 0.06, "Ba": 0.03}, "threshold_shift_V": -1.36, "largest_force_left_eV_per_angstrom": 0.073, "dopants": {"Ba": {"effective_coordination_number": 6.04, "oxygen_bond_angstrom": 2.688, "share_of_its_oxygens_on_Si": 0.7, "share_of_its_oxygens_on_Hf": 0.3}, "La": {"effective_coordination_number": 5.24, "oxygen_bond_angstrom": 2.417, "share_of_its_oxygens_on_Si": 0.53, "share_of_its_oxygens_on_Hf": 0.42}}, "Si_O_Si_bridges": 42, "oxygens_on_one_Si": 12, "O_O_bonds": 0}, "structure_from_the_learned_potentials": {"cell_angstrom": [10.5, 10.5, 29.0], "elements": "O O O O O Si Si O O O O O O O Si O O Si O O O Si Si Si Si O O Si O O O Si O Si O O O O O O O Si O O O Si O Si O O Si Si O O Si O Si O O Si Si O O O Si O Si O O Si O Si O O O O Hf Hf O Hf Hf O O O O O O O O Hf O O Hf Hf O Hf O Hf Hf O O O Hf O Hf Hf O Hf O Hf O O O O Hf O Hf Hf O Hf O Hf O Hf O O O O O O O O O O O O O O O Hf Hf Hf O O O O O O O La O La O O O La Ba Ba La Ba Ba O", "tags": "000100001100000111100001011101001111100100100110101111101101001110011110211212212211111222212122211111211222112122121222111211122212112221212112111111111111111111", "positions_angstrom": [[8.595, 2.858, 5.032], [7.49, 2.323, 7.342], [4.572, 2.184, 7.627], [3.95, 6.81, 13.84], [8.938, 7.068, 8.284], [7.246, 3.088, 5.933], [4.482, 1.883, 6.037], [7.182, 4.684, 6.216], [5.939, 1.098, 12.496], [4.104, 7.718, 9.784], [0.291, 10.341, 7.697], [3.583, 8.041, 5.58], [9.866, 8.601, 5.99], [5.073, 6.066, 6.144], [10.054, 2.414, 5.634], [0.226, 4.443, 11.928], [2.075, 6.343, 12.187], [4.646, 3.109, 8.998], [4.642, 2.247, 10.37], [5.875, 2.416, 5.353], [7.478, 7.368, 6.182], [3.532, 6.531, 6.184], [8.811, 2.454, 8.264], [4.678, 8.311, 13.7], [6.568, 6.095, 6.719], [8.752, 3.604, 9.35], [3.151, 10.105, 10.366], [5.428, 2.455, 11.824], [2.935, 6.519, 7.705], [3.651, 4.422, 9.263], [10.207, 0.818, 5.296], [3.209, 9.513, 6.168], [2.187, 4.918, 14.441], [0.494, 8.529, 10.709], [1.509, 8.316, 9.495], [6.985, 3.056, 11.318], [8.938, 1.127, 9.191], [2.65, 5.409, 5.37], [6.499, 6.269, 8.34], [6.118, 3.827, 9.02], [4.184, 0.282, 5.792], [2.167, 3.931, 5.912], [1.303, 5.575, 9.763], [8.343, 9.506, 7.809], [10.048, 2.59, 7.244], [7.699, 6.769, 9.409], [2.456, 1.098, 12.504], [9.527, 10.202, 8.706], [7.634, 5.496, 10.442], [0.786, 3.398, 5.208], [2.318, 6.392, 13.837], [2.671, 10.151, 11.919], [9.797, 9.512, 10.131], [3.588, 9.273, 12.949], [0.778, 5.774, 11.321], [2.064, 4.099, 7.546], [3.088, 8.819, 9.329], [5.233, 8.892, 15.032], [1.741, 9.798, 5.572], [8.249, 6.399, 14.992], [8.673, 8.107, 7.014], [3.147, 9.31, 7.77], [10.329, 7.127, 11.194], [5.833, 8.038, 12.545], [7.458, 7.908, 12.369], [3.262, 2.797, 5.507], [2.335, 5.307, 8.617], [7.517, 7.846, 10.637], [8.306, 9.19, 12.779], [7.349, 3.973, 10.053], [7.824, 6.655, 13.383], [0.245, 10.005, 6.106], [3.89, 2.844, 23.901], [4.751, 5.148, 17.914], [4.763, 6.412, 20.319], [1.448, 2.843, 23.962], [9.118, 1.079, 19.759], [2.597, 4.592, 23.536], [9.098, 8.092, 21.947], [1.132, 9.425, 18.528], [0.009, 6.342, 22.437], [9.138, 9.848, 23.898], [7.541, 6.464, 19.786], [2.128, 4.959, 19.421], [10.234, 8.057, 18.157], [5.126, 9.844, 20.288], [2.312, 7.786, 18.556], [9.138, 2.847, 23.9], [6.696, 2.845, 23.955], [2.596, 1.092, 23.535], [6.377, 1.095, 22.136], [9.805, 4.602, 18.282], [7.843, 4.594, 23.529], [4.005, 4.701, 19.684], [1.448, 9.841, 23.96], [0.011, 2.844, 22.431], [9.1, 1.101, 21.944], [1.645, 1.668, 16.598], [3.855, 1.07, 19.779], [7.858, 9.825, 20.114], [1.619, 10.153, 16.764], [10.364, 9.809, 20.209], [2.597, 8.091, 23.537], [4.988, 2.892, 20.109], [6.463, 6.469, 17.949], [5.259, 6.345, 22.427], [6.373, 4.595, 22.138], [7.844, 8.094, 23.529], [6.912, 6.236, 15.969], [6.462, 2.587, 18.372], [3.85, 1.095, 21.95], [5.167, 8.149, 18.295], [6.697, 6.345, 23.953], [3.89, 9.847, 23.907], [8.976, 8.0, 19.755], [3.848, 8.098, 21.95], [3.812, 8.187, 19.755], [7.846, 1.095, 23.527], [1.125, 1.094, 22.146], [0.012, 9.842, 22.431], [7.216, 4.52, 18.296], [0.963, 3.482, 18.881], [2.63, 2.217, 18.667], [5.259, 2.844, 22.428], [10.037, 6.318, 20.365], [6.591, 2.715, 16.385], [10.3, 2.877, 20.394], [1.123, 4.595, 22.15], [1.45, 6.342, 23.968], [3.893, 6.345, 23.904], [0.04, 1.405, 18.301], [6.698, 9.845, 23.955], [7.644, 8.232, 18.051], [2.641, 9.996, 19.798], [9.094, 4.6, 21.945], [3.846, 4.598, 21.947], [9.138, 6.344, 23.909], [0.096, 1.702, 15.354], [1.125, 8.089, 22.148], [6.523, 9.767, 18.675], [5.259, 9.845, 22.432], [8.622, 4.733, 19.882], [7.74, 0.944, 18.126], [6.375, 8.095, 22.138], [7.834, 2.724, 19.918], [1.189, 9.328, 11.94], [3.007, 2.136, 15.326], [4.765, 3.562, 12.746], [9.272, 7.512, 15.538], [9.011, 3.094, 16.35], [9.13, 5.011, 15.174], [0.507, 6.318, 16.648], [1.468, 7.409, 14.723], [5.143, 0.907, 18.231], [1.064, 3.662, 16.883], [1.193, 2.799, 13.36], [10.455, 9.577, 14.448], [4.621, 4.416, 15.315], [8.241, 0.759, 11.714], [5.122, 0.832, 14.973], [4.711, 5.949, 11.265], [9.807, 1.446, 12.826]]}, "structure_after_r2SCAN": {"cell_angstrom": [10.5, 10.5, 29.0], "elements": "O O O O O Si Si O O O O O O O Si O O Si O O O Si Si Si Si O O Si O O O Si O Si O O O O O O O Si O O O Si O Si O O Si Si O O Si O Si O O Si Si O O O Si O Si O O Si O Si O O O O Hf Hf O Hf Hf O O O O O O O O Hf O O Hf Hf O Hf O Hf Hf O O O Hf O Hf Hf O Hf O Hf O O O O Hf O Hf Hf O Hf O Hf O Hf O O O O O O O O O O O O O O O Hf Hf Hf O O O O O O O La O La O O O La Ba Ba La Ba Ba O", "tags": "000100001100000111100001011101001111100100100110101111101101001110011110211212212211111222212122211111211222112122121222111211122212112221212112111111111111111111", "positions_angstrom": [[8.595, 2.858, 5.032], [7.49, 2.323, 7.342], [4.572, 2.184, 7.627], [3.883, 6.948, 13.743], [8.938, 7.068, 8.284], [7.246, 3.088, 5.933], [4.482, 1.883, 6.037], [7.182, 4.684, 6.216], [5.865, 1.184, 12.522], [4.101, 7.749, 9.773], [0.291, 10.341, 7.697], [3.583, 8.041, 5.58], [9.866, 8.601, 5.99], [5.073, 6.066, 6.144], [10.054, 2.414, 5.634], [0.135, 4.527, 11.872], [2.05, 6.404, 12.083], [4.643, 3.123, 8.989], [4.647, 2.233, 10.336], [5.875, 2.416, 5.353], [7.478, 7.368, 6.182], [3.532, 6.531, 6.184], [8.811, 2.454, 8.264], [4.638, 8.436, 13.639], [6.568, 6.095, 6.719], [8.739, 3.607, 9.34], [3.14, 10.146, 10.342], [5.377, 2.52, 11.8], [2.935, 6.519, 7.705], [3.644, 4.43, 9.27], [10.207, 0.818, 5.296], [3.209, 9.513, 6.168], [2.024, 5.13, 14.408], [0.486, 8.568, 10.703], [1.503, 8.341, 9.491], [6.94, 3.113, 11.313], [8.929, 1.124, 9.173], [2.65, 5.409, 5.37], [6.499, 6.269, 8.34], [6.109, 3.854, 9.008], [4.184, 0.282, 5.792], [2.167, 3.931, 5.912], [1.257, 5.584, 9.712], [8.343, 9.506, 7.809], [10.048, 2.59, 7.244], [7.693, 6.779, 9.388], [2.388, 1.228, 12.382], [9.527, 10.202, 8.706], [7.674, 5.518, 10.422], [0.786, 3.398, 5.208], [2.247, 6.563, 13.729], [2.626, 10.254, 11.881], [9.779, 9.519, 10.124], [3.56, 9.463, 12.963], [0.735, 5.828, 11.261], [2.064, 4.099, 7.546], [3.079, 8.847, 9.333], [5.234, 8.985, 14.973], [1.741, 9.798, 5.572], [8.086, 6.412, 14.805], [8.673, 8.107, 7.014], [3.147, 9.31, 7.77], [10.289, 7.174, 11.153], [5.753, 8.184, 12.448], [7.363, 7.958, 12.273], [3.262, 2.797, 5.507], [2.335, 5.307, 8.617], [7.433, 7.884, 10.56], [8.25, 9.199, 12.708], [7.343, 4.003, 10.042], [7.644, 6.633, 13.199], [0.245, 10.005, 6.106], [3.618, 3.036, 23.689], [4.442, 5.435, 17.679], [4.561, 6.595, 20.124], [1.176, 3.036, 23.749], [8.848, 1.271, 19.538], [2.326, 4.785, 23.324], [8.826, 8.285, 21.735], [0.943, 9.43, 18.366], [-0.263, 6.534, 22.225], [8.866, 10.04, 23.685], [7.291, 6.686, 19.539], [1.896, 5.088, 19.238], [10.026, 8.125, 17.937], [4.895, 10.051, 20.077], [2.146, 7.855, 18.407], [8.866, 3.04, 23.688], [6.424, 3.037, 23.742], [2.324, 1.285, 23.323], [6.105, 1.288, 21.924], [9.504, 4.752, 18.078], [7.572, 4.787, 23.316], [3.773, 4.913, 19.462], [1.176, 10.034, 23.748], [-0.261, 3.037, 22.219], [8.828, 1.293, 21.731], [1.419, 1.82, 16.484], [3.571, 1.219, 19.575], [7.617, 10.001, 19.888], [1.383, 10.308, 16.671], [10.132, 10.003, 19.936], [2.325, 8.284, 23.325], [4.685, 3.07, 19.862], [6.219, 6.674, 17.72], [4.987, 6.538, 22.215], [6.101, 4.788, 21.925], [7.572, 8.286, 23.317], [6.748, 6.312, 15.772], [6.176, 2.748, 18.194], [3.578, 1.288, 21.737], [4.949, 8.34, 18.093], [6.425, 6.538, 23.741], [3.618, 10.04, 23.695], [8.736, 8.178, 19.507], [3.576, 8.291, 21.738], [3.627, 8.361, 19.573], [7.575, 1.288, 23.315], [0.854, 1.286, 21.933], [-0.26, 10.035, 22.218], [6.84, 4.703, 18.185], [0.67, 3.674, 18.693], [2.258, 2.289, 18.5], [4.988, 3.037, 22.216], [9.762, 6.49, 20.158], [6.326, 2.871, 16.212], [10.033, 3.038, 20.196], [0.852, 4.788, 21.938], [1.178, 6.535, 23.756], [3.621, 6.538, 23.692], [-0.384, 1.776, 17.997], [6.426, 10.038, 23.743], [7.424, 8.44, 17.79], [2.406, 10.113, 19.632], [8.823, 4.793, 21.732], [3.574, 4.791, 21.735], [8.866, 6.536, 23.696], [-0.084, 1.82, 15.181], [0.853, 8.281, 21.936], [6.29, 9.951, 18.447], [4.987, 10.038, 22.219], [8.329, 4.928, 19.682], [7.471, 1.125, 17.904], [6.103, 8.288, 21.926], [7.559, 2.889, 19.717], [1.182, 9.379, 11.916], [2.768, 2.286, 15.197], [4.678, 3.658, 12.648], [9.122, 7.535, 15.288], [8.788, 3.112, 16.24], [8.953, 5.029, 14.995], [0.354, 6.313, 16.344], [1.392, 7.626, 14.546], [4.846, 1.074, 18.004], [0.848, 3.841, 16.687], [1.045, 2.874, 13.278], [10.303, 9.681, 14.385], [4.485, 4.546, 15.173], [8.111, 0.754, 11.64], [4.857, 0.922, 14.921], [4.744, 5.994, 11.245], [9.736, 1.44, 12.644]]}, "run_times": ["melt and quench of 2 cells with the learned potential PET-MAD, 64 runs (162 atoms): 1,986 to 5,332 s each on 4 vCPUs (AMD EPYC, Intel Xeon).", "r²SCAN relaxation, 128 runs (162 atoms): 138 to 1,000 s each on 16 vCPUs (AMD EPYC, Intel Xeon).", "HSE06 single point, 4 runs (162 atoms): 457 to 751 s each on 16 vCPUs (AMD EPYC)."]}